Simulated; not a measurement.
{"formula": "HfSn(PO4)2", "space_group": "C2/m", "property": "Seebeck coefficient against doping and temperature", "of": {"carriers": "holes"}, "method": {"name": "Boltzmann equation at a constant relaxation time, on HSE06's bands with spin–orbit coupling, as our own script fitted them to its levels and r²SCAN's", "program": "The DFT code and BoltzTraP2 26.3.1", "known_error": "In our only tests with gaps over 1 eV in r²SCAN, on three oxides and TiCoSb, whose gaps reach 2.2 eV, it fell short of all 14 measured coefficients, typically by a third."}, "notes": ["BoltzTraP2 interpolated the bands from 285 k-points that symmetry leaves distinct, and misses further points near the edges by about 1 meV.", "Each mass is that of one parabolic band with as many holes and the same conductivity or Seebeck coefficient.", "The values without an axis are for grains of all orientations side by side. In so low a symmetry the axes are the conductivity's principal ones, which are found anew at each doping and temperature.", "While one sign of carrier conducts, the coefficient depends on how the relaxation time changes with energy, and not on its length. The second set of values has scattering in proportion to the density of states, which in doped crystals missed measurements by more, nearly always falling short, and sometimes had the wrong sign.", "The highest power factor is sought among the dopings of 10¹⁷ to 10²¹ per cm³ that give the coefficient the carriers' own sign, and leave the Fermi level within 0.5 eV of the gap.", "Doping only moves the Fermi level in the static crystal's bands, which is crude at 10²¹ per cm³. Phonon drag and polarons are left out, and whether the crystal can be so doped or so heated isn't calculated.", "The remaining notes are on the crystal's structure and ground state.", "The gap in r²SCAN is typically 20 to 30% too narrow, by our tests."], "structure": {"cell": {"a": 8.341, "b": 5.349, "c": 7.483, "beta": 89.74}, "sites": [["Hf", "2a", 0, 0, 0], ["Sn", "2c", 0, 0, 0.5], ["P", "4i", 0.3559, 0, 0.7721], ["O", "4i", 0.2329, 0, 0.9249], ["O", "4i", 0.2845, 0, 0.5877], ["O", "8j", 0.0371, 0.2639, 0.2017]], "relaxed_in": "r²SCAN", "starting_structure": "a calculated one from the Alexandria database"}, "values": {"net_doping_per_cm3": [1e+18, 1e+19, 1e+20, 1e+21], "seebeck_coefficient_microvolt_per_K": {"300 K": [626, 429, 239, 92], "600 K": [722, 524, 328, 144], "900 K": [762, 563, 365, 170]}, "seebeck_coefficient_with_scattering_by_density_of_states_microvolt_per_K": {"300 K": [553, 356, 168, 39], "600 K": [655, 457, 262, 91], "900 K": [712, 514, 317, 133]}, "seebeck_coefficient_by_axis_microvolt_per_K": {"best conducting": {"300 K": [633, 435, 246, 99], "600 K": [730, 531, 335, 149], "900 K": [765, 567, 369, 172]}, "second": {"300 K": [628, 430, 240, 91], "600 K": [723, 525, 329, 145], "900 K": [763, 565, 367, 172]}, "third": {"300 K": [600, 402, 208, 42], "600 K": [680, 482, 285, 104], "900 K": [730, 531, 334, 145]}}, "conductivity_over_relaxation_time_1e18_per_ohm_m_s": {"300 K": [0.016, 0.16, 1.5, 12], "600 K": [0.012, 0.12, 1.2, 9.9], "900 K": [0.0092, 0.091, 0.9, 7.9]}, "conductivity_over_relaxation_time_by_axis_1e18_per_ohm_m_s": {"best conducting": {"300 K": [0.029, 0.29, 2.8, 24], "600 K": [0.023, 0.23, 2.3, 20], "900 K": [0.018, 0.18, 1.8, 16]}, "second": {"300 K": [0.012, 0.12, 1.1, 8.8], "600 K": [0.0087, 0.087, 0.86, 7.3], "900 K": [0.0068, 0.068, 0.67, 5.9]}, "third": {"300 K": [0.0075, 0.074, 0.68, 3.5], "600 K": [0.0041, 0.041, 0.39, 2.6], "900 K": [0.0026, 0.026, 0.25, 2.0]}}, "fermi_level_below_the_valence_band_top_eV": {"300 K": [-0.12, -0.06, 0.0, 0.1], "600 K": [-0.31, -0.19, -0.07, 0.07], "900 K": [-0.53, -0.35, -0.17, 0.03]}, "conductivity_mass_in_electron_masses": {"300 K": [1.7, 1.8, 1.8, 2.4], "600 K": [2.4, 2.4, 2.4, 2.9], "900 K": [3.1, 3.1, 3.1, 3.5]}, "seebeck_mass_in_electron_masses": {"300 K": [2.8, 2.8, 2.9, 3.2], "600 K": [2.9, 2.9, 3.0, 2.9], "900 K": [2.7, 2.7, 2.6, 2.4]}, "highest_power_factor_over_relaxation_time_1e10_W_per_m_K2_s": {"300 K": 11, "600 K": 21, "900 K": 23}, "doping_at_that_power_factor_per_cm3": {"300 K": 4e+20, "600 K": 7e+20, "900 K": 8e+20}, "seebeck_coefficient_at_that_power_factor_microvolt_per_K": {"300 K": 137, "600 K": 173, "900 K": 189}, "gap_of_these_bands_eV": 5.07}, "ground_state": {"method": "r²SCAN", "program": "dft", "energy_above_hull_meV_per_atom": 55, "magnetic_order": "none"}, "notes_on_the_results": {"notes": ["The bands are r²SCAN's, corrected by a fit to HSE06's own levels at 48 k-points. Near the edges the fit misses a point that is left out of it by about 2 meV, on average.", "The bands have a gap of 5.07 eV, against a gap of 4.22 eV in r²SCAN with spin–orbit coupling.", "Within 0.3 eV of their top, the valence bands have maxima at the zone-boundary point k = (0.5, 0.5, 0.5) (2 valleys). Here k is in the reciprocal axes of the conventional cell. Valleys with a barrier of under 15 meV between them count as one."]}, "run_times": {"this_property": ["r²SCAN+SOC single point with band energies, 4 runs (12 atoms, 63 k-points): from 7 s (bands at 11 k-points) to 34 s (bands at 125 k-points) on 16 vCPUs (Intel Xeon), summing to 1.7 min.", "Gaussian-process model of a hybrid's correction to the bands, 3 runs: 1 s each on 4 vCPUs (AMD EPYC), summing to 3 s.", "HSE06+SOC single point with band energies, 2 runs (12 atoms, 24 k-points, light settings): 64 s (bands at 21 k-points) and 68 s (bands at 16 k-points) on 16 vCPUs (AMD EPYC).", "BoltzTraP2, band interpolation and Boltzmann transport (12 atoms, 6 bands, 285 irreducible k-points): 5 s on 4 vCPUs (AMD EPYC).", "BoltzTraP2, band interpolation and search for valleys (12 atoms, 6 bands, 285 irreducible k-points): 2 s on 4 vCPUs (AMD EPYC).", "Together these used 63 vCPU-minutes."]}}